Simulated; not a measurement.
{"formula": "AgTaF6", "space_group": "P-31c", "property": "lattice thermal conductivity", "of": {"temperature_K": 600}, "method": {"name": "the phonons' Boltzmann equation with three-phonon, four-phonon and isotope scattering, and wave-like tunnelling between branches, on forces from r²SCAN", "program": "The DFT code, phono3py 4.13 and FourPhonon 1.3, with our own scripts for the force constants", "known_error": "In our tests near 300 K, some in PBEsol, crystals that were too anharmonic for this method or had imaginary modes came out at 0.3 to 4 times the measured value."}, "notes": ["The crystal is taken as perfectly ordered, and any mixing of its elements on one kind of site, as in a solid solution, would usually lower the conductivity, and greatly if their masses differ widely.", "Wavevectors q are in the reciprocal axes of the conventional cell.", "The values leave out spin–orbit coupling.", "The remaining notes are on the crystal's structure and ground state.", "r²SCAN puts Cu's and Ag's filled d levels too high, so such a compound's gap is typically 1 to 2 eV too narrow, and can close.", "With spin–orbit coupling a gap in r²SCAN is usually too narrow, so it needn't be nearer the real one than the gap without."], "caution": "Some of these results are doubtful; see the notes after them.", "structure": {"cell": {"a": 5.284, "c": 10.812}, "sites": [["Ag", "2c", "1/3", "2/3", 0.25], ["Ta", "2b", 0, 0, 0], ["F", "12i", 0.0047, 0.2957, 0.103]], "relaxed_in": "r²SCAN", "starting_structure": "a calculated one from the Alexandria database"}, "values": {"conductivity_W_per_m_K": null}, "ground_state": {"method": "r²SCAN", "program": "dft", "energy_above_hull_meV_per_atom": 6, "magnetic_order": "none"}, "notes_on_the_results": {"notes": ["The conductivity isn't settled, since at 600 K the calculated widths of its phonons are on average 67.7% of their frequencies, counting none as over 100%, and we trust this perturbation theory only up to 8%. Without four-phonon scattering, whose calculated rates are unsure once they are so high, the mean width would be 25.5%. The fitted force constants give no imaginary phonon.", "The solution itself came to 1.29 W/(m K), as a mean over directions. That and the figures below may be far off, and count as no values. In our tests, crystals that were too anharmonic mostly came out at 0.4 to 0.9 times their measured conductivities, but CuI at 4 times. The force constants were fitted to the forces in 84 randomly displaced supercells, with Born charges found by perturbation theory with r²SCAN.", "By direction, the solution came to 1.29 W/(m K) in the plane of a and b, and 1.30 along c.", "The heat capacity is 2.41 MJ/(m³ K). In displacements as large as classical thermal motion's, the cubic forces are 29% of the harmonic ones. The strongest bonds set that figure, which says little of a loosely held atom. Over all the modes, most of which carry little heat, the phonons' widths are on average 67.7% of their frequencies, and would be 25.5% without four-phonon scattering. Four-phonon collisions make 77% of the scattering of those that carry the heat.", "Half of the heat is carried by phonons below 70 cm⁻¹, and nine tenths below 610, in a spectrum that reaches 681 and whose widest gap runs from 279 to 543. Half is carried by free paths of over 0.07 nm, in modes that hold 6.2% of the heat capacity. Half is carried by phonons that are faster than 1.1 km/s, and half by those that live longer than 0.07 ps. These medians follow whichever modes still carry the heat, so more scattering can raise them.", "By frequency, in steps of 100 cm⁻¹ from zero, the shares of the heat are 58, 10, 16, 0, 0, 5 and 11%. By branch, counted from the lowest at each wavevector, the first 6 carry 14, 12, 11, 3, 4 and 1%, and the other 42 together 55%.", "These are the 8 modes with the largest shares of the heat on this mesh of 405 wavevectors, each with its number of equivalent wavevectors, its frequency, speed and lifetime, and their joint share: branch 2 at q = (1/9, 0, 1/5), ×12, 10 cm⁻¹, 1.6 km/s, 0.40 ps, 3.4%; branch 3 at q = (1/9, 0, 1/5), ×12, 21 cm⁻¹, 2.0 km/s, 0.18 ps, 2.5%; branch 1 at q = (1/9, 0, 1/5), ×12, 7 cm⁻¹, 0.79 km/s, 1.1 ps, 2.1%; branch 2 at q = (1/9, 0, 0), ×6, 12 cm⁻¹, 1.4 km/s, 0.50 ps, 2.0%; branch 1 at q = (1/9, 0, 2/5), ×12, 12 cm⁻¹, 1.4 km/s, 0.35 ps, 1.8%; branch 3 at q = (0, 0, 1/5), ×2, 13 cm⁻¹, 2.1 km/s, 0.73 ps, 1.6%; branch 3 at q = (2/9, 0, 2/5), ×12, 20 cm⁻¹, 1.3 km/s, 0.30 ps, 1.2%; branch 1 at q = (2/9, 0, 1/5), ×12, 13 cm⁻¹, 1.2 km/s, 0.30 ps, 1.2%. The modes nearest Γ also stand for the longer waves that the mesh misses, so their shares, and those of the lowest frequencies, depend on the mesh. The four-phonon rates are sampled at random, so the lifetime and share of a mode that is scattered mostly that way can be far off.", "It would be 12% higher without four-phonon scattering, the same with one isotope of each element, and the same by relaxation times. Tunnelling between modes gives 98% of it, or 1.3 W/(m K), which is left out of the shares of the heat above. In grains of 100 nm, whose walls scatter every phonon, it is 1.29 W/(m K), or 100% as much. That includes 1.3 W/(m K) of tunnelling, which was calculated again with the walls' scattering added to the modes' widths. Of the heat in those grains, tunnelling aside, half is carried below 70 cm⁻¹ and nine tenths below 610, and the lowest three branches carry 37%. Tunnelling isn't calculated again for the mean values without four-phonon scattering and with one isotope of each element, but is held at 1.3 W/(m K).", "By the fitted force constants, the lowest optical mode at Γ is 37 cm⁻¹, moving the atoms mostly perpendicular to c, with 58% of its kinetic energy on Ta and 42% on F; and the lowest mode of the waves that double the cell, at M, is 16 cm⁻¹, moving the atoms mostly perpendicular to c, with 42% of its kinetic energy on Ta, 33% on Ag and 24% on F. Under 40 cm⁻¹ the fit can be off by tens of cm⁻¹, and can hide a weak instability. A mode can be low because its atoms are heavy, so these shares needn't show which atom is held most loosely.", "At 600 K its phonons are strongly damped. Heat then also shifts their frequencies, which is left out, and can change the value by a third or more.", "A separate calculation of its harmonic spectrum, by frozen waves, found no imaginary mode at its own wavevectors.", "The remaining notes are on the crystal's structure and ground state.", "The crystal lies 6 meV per atom above another structure of this formula, a measured one (COD 1509333) in space group P4_2/mcm."]}, "run_times": {"this_property": ["Drawing of randomly displaced supercells: 1 s on 4 vCPUs (Intel Xeon).", "r²SCAN single point, 42 runs: from 14 s to 25 s (both of those: 80 atoms, 2 k-points) on 4 vCPUs (AMD EPYC), summing to 13 min.", "r²SCAN single point, 46 runs: from 7 s (64 atoms, 4 k-points) to 26 s (80 atoms, 2×2×2 k-mesh) on 16 vCPUs (AMD EPYC), summing to 8.9 min.", "r²SCAN DFPT permittivity and Born charges with their ground state (16 atoms, 48 k-points, further k-points of its own for the field's response): 15 s on 16 vCPUs (AMD EPYC).", "phono3py and FourPhonon, phonon Boltzmann transport with three-phonon scattering and randomly sampled four-phonon processes, after a fit of force constants to given forces (16 atoms, 405 three-phonon q-points): 2.7 min on 16 vCPUs (AMD EPYC).", "Together these used 4.0 vCPU-hours."]}}